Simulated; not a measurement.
{"formula": "Ga3AlP4", "space_group": "P-43m", "property": "point defect", "of": {"defect": "interstitial H"}, "method": {"name": "HSE06 supercell at one k-point, with the atoms relaxed from where r²SCAN left them after a search in PBEsol, and corrected for its size, with r²SCAN's changes of energy in a larger supercell of 96 atoms", "program": "VASP 6.6.1, with our DFT code for the band gap and the permittivities, and pydefect 0.10.1 for the correction", "known_error": "Hydrogen's levels were 0.09 eV from measured ones on average in eight semiconductors; those tests had no larger supercell and no relaxation in the hybrid."}, "notes": ["Only its likeliest places were calculated, so a lower one may have been missed. Only the nearest neighbours are listed, so longer bonds may be left out.", "The remaining notes are on the crystal's structure and ground state.", "The gap in r²SCAN is typically 20 to 30% too narrow, by our tests."], "structure": {"cell": {"a": 5.46}, "sites": [["Ga", "3c", 0, 0.5, 0.5], ["Al", "1a", 0, 0, 0], ["P", "4e", 0.25, 0.25, 0.25]], "relaxed_in": "r²SCAN", "starting_structure": "an ordered model of a disordered alloy, made by putting other elements into a structure from the Materials Project or the Crystallography Open Database and relaxing it with the learned potential PET-OMat"}, "values": {"host_band_gap_eV": 2.29, "stable_charges": [1, -1], "transition_levels": [{"charges": "+1/-1", "above_valence_band_eV": 1.35, "below_conduction_band_eV": 0.94}]}, "ground_state": {"method": "r²SCAN", "program": "our DFT code", "energy_above_hull_meV_per_atom": 3, "magnetic_order": "none"}, "notes_on_the_results": {"notes": ["Charges from +1 to −1 were calculated, in a supercell of 48 atoms whose images lie 9.5 Å apart. There, at one mean-value k-point, away from Γ, VASP relaxed 14 defect structures with PBEsol, and then, with r²SCAN, the best at each charge that the defect held. A relaxation stops, often at its first step in the second functional, once it is predicted to gain under 4 meV more in the first or 8 meV in the second, and that gain is counted. One that runs out of steps may have up to 50 meV left. The size correction (after Kumagai and Oba) uses a static permittivity of 10.9.", "VASP then relaxed the perfect cell and three of the defect's structures in HSE06, on the same lattice. The perfect cell's atoms hardly moved. The valence-band top is the perfect cell's highest level, moved by r²SCAN's step from its k-point to the true top, and the gap of 2.3 eV is HSE06's by our DFT code.", "With r²SCAN, VASP also relaxed the states that are stable or nearly so in a larger supercell, of 96 atoms whose images lie 13.4 Å apart, and corrected them likewise. That changed their energies by −0.05 eV at +1, −0.01 eV at 0 and −0.01 eV at −1. HSE06 wasn't run in that cell, and its energies at those charges are given the same changes.", "As the Fermi level rises through the gap, the defect's charge goes from +1 to −1. (+1/−1) lies 1.35 eV above the valence-band top and 0.94 eV below the conduction-band bottom. It takes more than one electron at once (negative U), and there the charge 0 lies 0.59 eV higher.", "Counting from the valence-band top, the study from r²SCAN's energies, in the same gap, has (+1/−1) at 1.30 eV.", "At a charge of +1, it has 1 P at 1.42 Å. At a charge of −1, it has 1 Al at 1.75 Å.", "The defect's own relaxation in HSE06 gained 0.02 eV at +1, 0.00 eV at 0 and 0.01 eV at −1.", "From H₂ gas at 1000 K and 1 bar, whatever else that would form, H⁺ costs 0.98 eV with the Fermi level at the valence-band top."]}, "run_times": {"this_property": ["Our DFT code, r²SCAN single point (8 atoms, 54 k-points): 4 s on 4 vCPUs (AMD EPYC).", "Our DFT code, HSE06 single point with band energies (8 atoms, 54 k-points, bands at 2 k-points): 17 s on 16 vCPUs (AMD EPYC).", "Our DFT code, r²SCAN single point with band energies (8 atoms, 108 k-points, bands at 4 k-points): 5 s on 4 vCPUs (AMD EPYC).", "Our DFT code, r²SCAN DFPT Γ-point phonons, permittivity and Born charges with their ground state (8 atoms, 5×5×5 k-mesh, 5×5×5 k-mesh for the density and further k-points of its own for the field's response): 19 s on 16 vCPUs (AMD EPYC).", "pydefect, finite-size charge corrections, 18 runs: 2 to 3 s each on 4 vCPUs, summing to 44 s.", "Its runs, timed or not, include those on the perfect crystal, and the semilocal search for the defect's structures."]}}